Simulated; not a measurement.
{"formula": "Mn2O3", "space_group": "R-3", "property": "band gap and magnetic moments under pressure", "method": {"name": "r²SCAN+U (U = 1.7 eV on Mn), from cells of slightly less and more volume with the shape and atoms relaxed, at 0 K", "program": "dft", "known_error": "In our tests of r²SCAN on nine mostly stiff crystals without moments, the gap's dE/d ln V was on average 1.0 eV from the measured one and its dE/dP 7 meV per GPa, though a soft crystal's error per GPa can be many times that, and those tests say nothing of a magnet's slopes."}, "notes": ["The remaining notes are on the crystal's structure and ground state.", "A crystal with this formula and space group has been made, but this one began from another, predicted structure, and needn't have the same arrangement of atoms.", "In our tests on oxides, the gap in r²SCAN with a U missed measured ones by 0.5 eV on average, and was about as often too wide as too narrow.", "r²SCAN+U can choose the wrong magnetic order, or give one to a crystal that really has none."], "caution": "Some of these results are doubtful; see the notes after them.", "values": {"gap_slope_with_pressure_meV_per_GPa": -3.3, "gap_slope_with_log_volume_eV": 0.57, "least_direct_gap_slope_with_log_volume_eV": 0.59, "log_moment_slope_with_log_volume": 0.33, "hydrostatic_bulk_modulus_GPa": 175}, "measured": ["Measured on Mn2O3 (Ia-3): bulk modulus 169.1 GPa (powder, synchrotron X-ray diffraction in a diamond anvil cell)."], "structure": {"cell": {"a": 5.006, "c": 14.191}, "sites": [["Mn", "6c", 0, 0, 0.1372], ["Mn", "6c", 0, 0, 0.3403], ["O", "18f", 0.0136, 0.3801, 0.9244]], "relaxed_in": "r²SCAN+U (U = 1.7 eV on Mn)", "starting_structure": "a calculated one from the Open Quantum Materials Database"}, "ground_state": {"method": "r²SCAN+U", "program": "dft", "energy_above_hull_meV_per_atom": 29, "band_gap_eV": 1.4, "magnetic_order": "antiferromagnetic"}, "notes_on_the_results": {"notes": ["With 2% less and more volume (steps of 0.02 in ln V), and the shape and atoms relaxed, in the same magnetic order, the pressure changes by +3.66 and −3.35 GPa, which is a bulk modulus of 175 GPa. Each 1% of volume changes a by 0.28% and c by 0.43%.", "The r²SCAN+U gap changes by −12 meV when squeezed and by +11 meV when stretched, so dE/d ln V is 0.57 eV and dE/dP is −3.3 meV per GPa.", "The least direct gap changes by −12 meV when squeezed and by +12 meV when stretched, so its dE/d ln V is 0.59 eV and its dE/dP is −3.4 meV per GPa.", "The integral of the spin density's size, which is 1.58 μB per atom, changes by −0.66% when squeezed and by +0.66% when stretched, so d ln m/d ln V is 0.33.", "A slope of under 1 eV in the volume is within the method's error, so even its sign is unsure.", "The remaining notes are on the crystal's structure and ground state.", "The crystal lies 29 meV per atom above another structure of this formula, a measured one (COD 9007520) in space group Pbca."]}, "run_times": {"this_property": ["r²SCAN+U relaxation in a fixed cell, 5 runs (20 atoms, 242 k-points, spin-polarised): from 14 s (3 steps) to 32 s (6 steps) on 16 vCPUs, summing to 1.7 min.", "r²SCAN+U single point with band energies, 3 runs (20 atoms, 242 k-points, bands at 34 k-points, spin-polarised): 12 to 14 s each on 16 vCPUs, summing to 39 s.", "Together these used 38 vCPU-minutes."]}}